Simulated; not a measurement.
{"formula": "V12AlSb3", "space_group": "Pmmm", "property": "electric field gradients and quadrupole couplings", "method": {"name": "r²SCAN", "program": "dft", "known_error": "In our tests on 74 crystals, none a known magnet or with a U, 83 quadrupole couplings lay typically 10% from the measured ones, but small ones can be far off, and in four salts with nearly degenerate d orbitals Fe's Mössbauer splittings were mostly 1.6 to 3 times too large."}, "notes": ["The gradients are for atoms at rest. Vzz is the tensor's principal value of largest size. A coupling is the size of eQVzz/h, for the isotope's tabulated quadrupole moment Q (Stone, IAEA, INDC(NDS)-0833, 2021). A site's number counts its element's sites in the structure's order.", "Spin–orbit coupling is left out, which can move the gradients at and beside Sb. In our tests it moved some heavy elements' by next to nothing, and Bi's in Bi₂Se₃ by over half.", "The gradients are those of the magnetic state, whose order, uneven filling of the orbitals or slight distortion can give a site a gradient or an asymmetry that the structure's symmetry forbids. Where it makes a site's atoms differ, the largest is given. An NQR line leaves out the hyperfine field of that order, which would split it."], "caution": "Some of these results are doubtful; see the notes after them.", "values": {"sites": {"V1": {"Vzz_1e21_V_per_m2": -1.96, "asymmetry": 0.02, "isotope": "51V", "quadrupole_coupling_size_MHz": 2.47, "highest_NQR_line_MHz": 0.529}, "V2": {"Vzz_1e21_V_per_m2": -1.95, "asymmetry": 0.36, "isotope": "51V", "quadrupole_coupling_size_MHz": 2.45, "highest_NQR_line_MHz": 0.518}, "V3": {"Vzz_1e21_V_per_m2": -3.14, "asymmetry": 0.03, "isotope": "51V", "quadrupole_coupling_size_MHz": 3.95, "highest_NQR_line_MHz": 0.846}, "V4": {"Vzz_1e21_V_per_m2": -1.65, "asymmetry": 0.4, "isotope": "51V", "quadrupole_coupling_size_MHz": 2.08, "highest_NQR_line_MHz": 0.438}, "V5": {"Vzz_1e21_V_per_m2": 2.07, "asymmetry": 0.43, "isotope": "51V", "quadrupole_coupling_size_MHz": 2.61, "highest_NQR_line_MHz": 0.548}, "Al": {"Vzz_1e21_V_per_m2": -0.44, "asymmetry": 0.2, "isotope": "27Al", "quadrupole_coupling_size_MHz": 1.55, "highest_NQR_line_MHz": 0.46}, "Sb1": {"Vzz_1e21_V_per_m2": 1.57, "asymmetry": 0.03, "Vzz_axis": "along c", "isotope": "121Sb", "quadrupole_coupling_size_MHz": 20.6, "highest_NQR_line_MHz": 6.17}, "Sb2": {"Vzz_1e21_V_per_m2": -0.59, "asymmetry": 0.75, "Vzz_axis": "along c", "isotope": "121Sb", "quadrupole_coupling_size_MHz": 7.76, "highest_NQR_line_MHz": 2.14}}}, "structure": {"cell": {"a": 4.89, "b": 4.894, "c": 9.712}, "sites": [["V", "2i", 0.2669, 0, 0], ["V", "2j", 0.2511, 0, 0.5], ["V", "2r", 0, 0.5, 0.1191], ["V", "2r", 0, 0.5, 0.3745], ["V", "4v", 0.5, 0.2542, 0.2441], ["Al", "1f", 0.5, 0.5, 0], ["Sb", "1h", 0.5, 0.5, 0.5], ["Sb", "2q", 0, 0, 0.2488]], "relaxed_in": "r²SCAN", "starting_structure": "a guess, made by putting other elements into another crystal's structure, and relaxing or resizing it with learned potentials"}, "ground_state": {"method": "r²SCAN", "program": "dft", "energy_above_hull_meV_per_atom": 31, "magnetic_order": "ferromagnetic", "kind_of_order_is_decided_in_this_method": false}, "notes_on_the_results": {"notes": ["By Löwdin's projections, Sb1's p orbital along the axis of Vzz holds 1.26 electrons, and the two across it 1.27 each on average; Sb2's p orbital along the axis of Vzz holds 1.27 electrons, and the two across it 1.27 each on average. These counts move charge from anions to cations, so they compare only between sites with like neighbours, and to about 0.03 electron. In our tests an imbalance of under 0.2 electron followed the gradient poorly.", "At V1, V2, V3, V4, V5 and Al, a coarser mesh of k-points may change the gradient by up to a quarter, or by 0.04 × 10²¹ V/m² where it is small.", "The remaining notes are on the crystal's structure and ground state.", "The magnetic order is undecided, since the lowest states are too close to rank with confidence. DFT often gives a metal weak moments that the real one lacks, so this one's may not be real."]}, "run_times": {"this_property": ["r²SCAN single point with electric field gradients, 2 runs (16 atoms, spin-polarised): 77 s (392 k-points) and 2.1 min (800 k-points) on 16 vCPUs (AMD EPYC).", "r²SCAN single point (16 atoms, 392 k-points, spin-polarised): 84 s on 16 vCPUs (AMD EPYC).", "Together these used 77 vCPU-minutes."]}}